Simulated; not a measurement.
{"formula": "Zr2Co3Sn2", "space_group": "R3m", "property": "surface energy and work function", "of": {"face": "(1 0 -1 1)", "terminations": ["Zr, with Co at 0.49 Å, Sn at 0.94 Å, Co at 1.43 Å, Zr at 1.91 Å and Co at 2.36 Å beneath it as cut", "Sn, with Co at 0.48 Å, Zr at 0.93 Å, Co at 1.42 Å, Sn at 1.90 Å and Co at 2.35 Å beneath it as cut"]}, "method": {"name": "r²SCAN on a slab", "program": "dft", "known_error": "In our r²SCAN tests on four faces of Fe and Ni, work functions were 0.25 to 1.0 eV too low, and Fe's mean surface energy matched measurement; other magnets' are untested."}, "notes": ["The slab was started in the crystal's magnetic order, and no other was tried at the face.", "The surface stress is rough: in our test on one face of a metal, it went from 0.8 to 1.9 N/m with the mesh and the thickness.", "The moments are sizes, for each element's outermost atoms, however deep those lie. Each is within a sphere whose radius is about 0.4 of its atom's shortest bond, so a change in that bond at the face changes the value by that alone.", "The cut breaks 15.8 Zr–Sn (3.03 to 3.20 Å), 12.7 Co–Sn (2.64 to 2.71 Å), 12.7 Zr–Co (2.63 to 2.74 Å) and 6.3 Co–Co (3.08 to 3.09 Å) bonds per nm², for the two new faces together.", "The slab's two sides differ, so its energy and stress are their means, and any pair of numbers is in the order of the terminations.", "The slab is bare and stoichiometric. A learned potential (PET-OMat) chose its cut and starting positions, from which r²SCAN relaxed it, with its middle held. A reconstruction may have been missed, and no other thickness was tried.", "The values leave out spin–orbit coupling.", "The remaining notes are on the crystal's structure and ground state.", "r²SCAN puts the magnetic metals Cr, Fe and Co too low in energy beside many of their compounds, so one that has been made can seem unstable, most of all where that element is among its competing phases.", "r²SCAN can give a metal moments that are too large, or that the real one lacks, and can choose the wrong order."], "caution": "The crystal's structure or ground state is in some doubt; see the notes after the results.", "structure": {"cell": {"a": 4.381, "c": 21.365}, "sites": [["Zr", "3a", 0, 0, 0], ["Zr", "3a", 0, 0, 0.4923], ["Co", "3a", 0, 0, 0.1237], ["Co", "3a", 0, 0, 0.619], ["Co", "3a", 0, 0, 0.8722], ["Sn", "3a", 0, 0, 0.2494], ["Sn", "3a", 0, 0, 0.7445]], "relaxed_in": "r²SCAN", "starting_structure": "a calculated one from the Open Quantum Materials Database", "slab": {"atoms": 42, "thickness_A": 11.2, "surface_cell": {"a": 7.54, "b": 8.74, "gamma": 106.5}}}, "values": {"mean_surface_energy_J_per_m2": 1.86, "work_function_eV": [3.3, 4.32], "mean_tensile_surface_stress_averaged_over_directions_N_per_m": 1.5, "outer_atoms_move_out_from_slab_middle_A": [{"Zr": -0.09}, {"Sn": 0.04}], "moment_within_spheres_of_topmost_atoms_μB": [{"Co": 1.42}, {"Co": 1.46}], "their_moment_within_spheres_in_the_crystal_μB": [{"Co": 0.88}, {"Co": 0.84}]}, "ground_state": {"method": "r²SCAN", "program": "dft", "energy_above_hull_meV_per_atom": 16, "magnetic_order": "antiferromagnetic"}, "notes_on_the_results": {"notes": ["Another cut of this face gives 1.89 J/m², as the mean of its two sides.", "The remaining notes are on the crystal's structure and ground state.", "In its magnetic order, a distortion strains the crystal by up to 0.6% and shifts atoms by up to 0.03 Å, which is averaged out in the structure that is given."]}, "run_times": {"this_property": ["The learned potential PET-OMat, first guess at the structure, which DFT may not use (14 atoms): 11 s on 4 vCPUs (AMD EPYC).", "The learned potential PET-OMat, screening and relaxations of candidate slabs, 3 runs (at most 96 atoms): from 63 s (1 face) to 2.6 min (14 faces) on 16 vCPUs (Intel Xeon), summing to 5.0 min.", "r²SCAN relaxation in a fixed cell, 5 runs (spin-polarised, cell with vacuum): from 1.7 min (28 atoms, 45 k-points, 5 steps) to 24 min (56 atoms, 25 k-points, 6 steps) on 16 vCPUs, summing to 44 min.", "r²SCAN single point, 9 runs (spin-polarised): from 1.7 min (14 atoms, 1,040 k-points) to 23 min (56 atoms, 56 k-points, cell with vacuum) on 16 vCPUs, summing to 55 min.", "Together these used 28 vCPU-hours.", "These runs were for 5 cuts of its faces together."]}}